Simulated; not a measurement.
{"formula": "BaMg9Al3", "space_group": "C2/m", "property": "Bader charges", "method": {"name": "r²SCAN, with Bader's analysis of the density", "program": "our DFT code", "known_error": "In our tests on over 100 crystals, our DFT code's and VASP's mean charges of an element differed by 0.01 e in the median, and by about 0.3 e at most, in perchlorates, where our DFT code's match a calculation with all the electrons."}, "notes": ["Sites are numbered by element in the order of the structure's list, and are given only where an element's atoms differ by 0.05 e or more.", "A Bader charge is not an oxidation state: in a salt it's usually smaller, and in an alloy it also counts how the atoms share the space.", "Our own script averages the atoms' charges, and gives any maximum of the density on a bond between two like atoms of a non-metal or metalloid to those atoms.", "Electrons between the atoms, as in an electride, count as an atom's unless the density has a maximum there."], "structure": {"cell": {"a": 5.788, "b": 14.413, "c": 7.766, "beta": 112.04}, "sites": [["Ba", "2a", 0, 0, 0], ["Mg", "2c", 0, 0, 0.5], ["Mg", "8j", 0.1053, 0.3876, 0.218], ["Mg", "8j", 0.1776, 0.1788, 0.3505], ["Al", "2d", 0, 0.5, 0.5], ["Al", "4e", 0.25, 0.25, 0]], "relaxed_in": "r²SCAN", "starting_structure": "a calculated one from the Alexandria database"}, "values": {"mean_charges_e": {"Ba": 0.97, "Mg": 1.01, "Al": -3.1}, "charges_of_unlike_sites_e": {"Mg1": 0.84, "Mg2": 1.0, "Mg3": 1.05, "Al1": -4.4, "Al2": -2.45}, "mean_basin_volumes_Å3": {"Ba": 29.6, "Mg": 12.5, "Al": 50.0}, "electrons_outside_the_atoms_per_formula_unit": 0.72}, "ground_state": {"method": "r²SCAN", "program": "our DFT code", "energy_above_hull_meV_per_atom": 15, "magnetic_order": "none"}, "notes_on_the_results": {"notes": ["The density has maxima away from the nuclei, whose 0.72 electrons per formula unit belong to no atom.", "The basins leave out 3% of the cell, where the density is under 0.001 electrons per bohr³ or belongs to no atom."]}, "run_times": {"this_property": ["Our DFT code, r²SCAN single point with Bader charges (13 atoms, 375 k-points): 36 s on 16 vCPUs (AMD EPYC)."]}}